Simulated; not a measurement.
{"formula": "CaMgIn", "space_group": "P6_3/mmc", "property": "electric field gradients and quadrupole couplings", "method": {"name": "r²SCAN", "program": "dft", "known_error": "In our tests on 74 crystals, 83 quadrupole couplings of various elements lay typically 10% from the measured ones, and within 25% four times in five, though small ones can be far off."}, "notes": ["The gradients are for atoms at rest. Vzz is the tensor's principal value of largest size. A coupling is the size of eQVzz/h, for the isotope's tabulated quadrupole moment Q (Stone, IAEA, INDC(NDS)-0833, 2021).", "Spin–orbit coupling is left out, which can move the gradients at and beside In. In our tests it moved some heavy elements' by next to nothing, and Bi's in Bi₂Se₃ by over half."], "caution": "Some of these results are doubtful; see the notes after them.", "values": {"sites": {"Ca": {"Vzz_1e21_V_per_m2": -0.3, "asymmetry": 0.0, "isotope": "43Ca", "quadrupole_coupling_size_MHz": 0.293, "highest_NQR_line_MHz": 0.063}, "Mg": {"Vzz_1e21_V_per_m2": 1.87, "asymmetry": 0.0, "isotope": "25Mg", "quadrupole_coupling_size_MHz": 9.02, "highest_NQR_line_MHz": 2.71}, "In": {"Vzz_1e21_V_per_m2": 16.8, "asymmetry": 0.0, "Vzz_axis": "along c", "isotope": "115In", "quadrupole_coupling_size_MHz": 313, "highest_NQR_line_MHz": 52.2}}}, "structure": {"cell": {"a": 5.057, "c": 7.274}, "sites": [["Ca", "2a", 0, 0, 0], ["Mg", "2c", "1/3", "2/3", 0.25], ["In", "2d", "1/3", "2/3", 0.75]], "relaxed_in": "r²SCAN", "starting_structure": "a calculated one from the Alexandria database"}, "ground_state": {"method": "r²SCAN", "program": "dft", "energy_above_hull_meV_per_atom": 17, "magnetic_order": "none"}, "notes_on_the_results": {"notes": ["By Löwdin's projections, In's p orbital along the axis of Vzz holds 0.91 electrons, and the two across it 1.16 each on average. These counts move charge from anions to cations, so they compare only between sites with like neighbours, and to about 0.03 electron. In our tests such counts followed large changes of a gradient, but not always those of about 10%.", "At Ca and Mg, a coarser mesh of k-points may change the gradient by up to a quarter, or by 0.04 × 10²¹ V/m² where it is small.", "The remaining notes are on the crystal's structure and ground state.", "The crystal lies 17 meV per atom above another structure of this formula, one from OQMD in space group P-62m."]}, "run_times": {"this_property": ["r²SCAN single point with electric field gradients, 2 runs (6 atoms): 17 s (1,521 k-points) and 25 s (2,816 k-points) on 4 vCPUs (Intel Xeon).", "r²SCAN single point (6 atoms, 700 k-points): 14 s on 4 vCPUs (Intel Xeon).", "Together these used 3.7 vCPU-minutes."]}}